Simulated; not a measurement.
{"formula": "Ba2AgSn", "space_group": "P2_1/m", "property": "relaxed structure and formation energy", "method": {"name": "r²SCAN", "program": "dft", "known_error": "On alloys and other crystals with few anions or none in our tests, it missed measured formation enthalpies by 0.05 eV per atom and volumes by 1.5% on average. Its competing phases and elements may have used any of our builds. Put on one zero, their energies agreed within 0.13 meV per atom in nine of ten, but about one magnetic run in fifty ended in another state."}, "notes": ["A learned potential took the relaxation's first steps, and DFT finished it. No distortion of lower symmetry was looked for, except any that an order of spins or orbitals brings, so the crystal may be unstable against one.", "The values with spin–orbit coupling rest on a further run, with no atom moved. All the others leave it out.", "The hull is built from a list of measured and predicted phases of these elements, in the same method. Most of those were relaxed by a learned potential and then loosely by DFT, which in a few left the potential's cell as it was.", "In our tests the cohesive energies of 22 transition metals missed by 0.4 eV per atom on average, and a compound carries its elements' errors in proportion.", "The states at the Fermi level are averaged over about 0.1 eV.", "A label such as Ba1 counts that element's sites, in the structure's order.", "The formation energy is relative to bcc Ba, fcc Ag and grey Sn.", "r²SCAN puts grey tin, the reference for Sn, about 0.1 eV per atom too far below white tin, the metal (against the real difference in Mehl et al., arXiv:2010.07168). So a metal's formation energy can be about 0.1 eV too high for each Sn atom, as our fit to measured intermetallics also finds, with a wide scatter. That changes its energy above the hull only where elemental Sn is a competing phase."], "structure": {"cell": {"a": 6.791, "b": 5.04, "c": 9.679, "beta": 110.58}, "sites": [["Ba", "2e", 0.2063, 0.25, 0.4264], ["Ba", "2e", 0.7118, 0.25, 0.9345], ["Ag", "2e", 0.1787, 0.25, 0.7763], ["Sn", "2e", 0.6404, 0.25, 0.2835]], "relaxed_in": "r²SCAN", "before_relaxation": {"source": "a calculated one from the Alexandria database", "space_group": "P2_1/m", "cell": {"a": 6.804, "b": 5.074, "c": 9.697, "beta": 110.33}, "sites": [["Ba", "2e", 0.2086, 0.25, 0.4273], ["Ba", "2e", 0.7118, 0.25, 0.9322], ["Ag", "2e", 0.1729, 0.25, 0.7783], ["Sn", "2e", 0.6414, 0.25, 0.2832]]}}, "values": {"formation_energy_eV_per_atom": -0.531, "energy_above_hull_meV_per_atom": 79, "cohesive_energy_eV_per_atom": 3.08, "band_gap_eV": 0.0, "states_at_fermi_level_per_eV_per_atom": 0.66, "unenhanced_sommerfeld_coefficient_mJ_per_K2_per_mol_of_atoms": 1.55, "density_g_per_cm3": 5.37, "volume_Å3_per_atom": 38.77, "magnetic_order": "none", "formation_energy_with_spin_orbit_eV_per_atom": -0.533, "band_gap_with_spin_orbit_eV": 0.0, "states_at_fermi_level_with_spin_orbit_per_eV_per_atom": 0.66, "dimensions_of_bonding": 3, "is_polar": false, "nearest_neighbours_Å": {"Ag–Sn": 2.95, "Ba–Ag": 3.4}, "neighbours": {"Ba1": "3 Ag (1 at 3.46 and 2 at 3.66 Å) and 4 Sn (1 at 3.60, 2 at 3.64 and 1 at 3.67 Å)", "Ba2": "4 Ag (1 at 3.40, 2 at 3.64 and 1 at 3.98 Å) and 3 Sn (1 at 3.58 and 2 at 3.60 Å)", "Ag": "2 Sn at 2.95 Å (117° apart) and 7 Ba at 3.40 to 3.98 Å", "Sn": "2 Ag at 2.95 Å (117° apart) and 7 Ba at 3.58 to 3.67 Å"}, "lowest_mixture_of_other_formulas": [{"formula": "Ba3Sn2", "space_group": "P4_32_12", "share_of_atoms": 0.625, "formation_energy_eV_per_atom": -0.802, "structure_is_from": "the Materials Project"}, {"formula": "BaAg2", "space_group": "P6/mmm", "share_of_atoms": 0.375, "formation_energy_eV_per_atom": -0.291, "structure_is_from": "the Materials Project"}], "energy_above_that_mixture_meV_per_atom": 79}, "notes_on_the_results": {"notes": ["The BaAg₂ in the mixture lies 7 meV per atom below a measured form, which is in space group Imma (COD 2009180).", "Another structure of this formula, one built by analogy with a form of Ca₂AgSn, in space group Fm-3m, lies 22 meV per atom above the crystal.", "No moments survive from a start with parallel spins. The first, coarse run had moments, which died in the relaxation."]}, "run_times": {"relaxation_and_ground_state": ["The learned potential PET-MAD, first guess at the structure, which DFT may not use (8 atoms): 15 s on 4 vCPUs (AMD EPYC).", "r²SCAN single point, 2 runs (8 atoms): 19 s (120 k-points, light settings) and 30 s (36 k-points, spin-polarised) on 4 vCPUs (Intel Xeon).", "r²SCAN single point (8 atoms, 120 k-points, spin-polarised, light settings): 11 s on 16 vCPUs (Intel Xeon).", "r²SCAN relaxation, 2 runs (8 atoms): 28 s (120 k-points, spin-polarised, 6 steps) and 34 s (270 k-points, 5 steps) on 16 vCPUs (Intel Xeon).", "r²SCAN single point with band energies (8 atoms, 150 k-points, bands at 224 k-points): 19 s on 16 vCPUs (Intel Xeon).", "r²SCAN single point with density of states (8 atoms, 72 k-points, 576-point k-mesh for the density of states): 14 s on 16 vCPUs (Intel Xeon).", "r²SCAN+SOC single point with density of states (8 atoms, 72 k-points, 576-point k-mesh for the density of states): 78 s on 16 vCPUs (Intel Xeon).", "Together these used 53 vCPU-minutes."]}}